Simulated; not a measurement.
{"material": "amorphous SiO₂/largely crystalline HfO₂ with an oxide layer of 75% Sr and 25% In", "family": "dipole layers between amorphous silica and largely crystalline hafnia", "design": {"dopant": "Sr", "codopant": "In", "share": 25}, "added_cations_1e14_per_cm2": {"In": 1.81, "Sr": 5.44}, "method": "Learned potentials made this structure. NEP89 quenched the two films, and PET-MAD relaxed them, and then, with every mass set to 25 u, melted the middle of the stack at 5000 K, held it at 3200 K for 4.5 ps, cooled it to 1400 K in 9 ps and then to 100 K, and relaxed it. r²SCAN at 500 eV (PAW, Γ point, dipole correction) then relaxed it for up to 12 steps, towards 0.12 eV/Å. Atoms tagged 0 stayed where the potentials put them, and those tagged 2 moved as one body. The undoped stacks' and crystalline oxides' values were calculated beforehand in the DFT code, with the same PAW files. A threshold shift is the vacuum step of a blank, which is the same stack with a layer of HfO₂, less this stack's.", "check_against_measurements": "This method missed its check: for six elements, differences between mean shifts were 0.32 V off, where 0.25 was allowed and predicting no change gives 0.44. That supports a large change's direction, and not its size. The other quantities are unchecked. No measured shift was compared for In. Measured with Sr alone, in other stacks: the most negative of five caps of unknown dose (Kirsch et al., Applied Physics Letters, 2008), whose shifts were 0.25 to 0.6 V in size (Sivasubramani et al., VLSI Symposium 2007).", "limits": "There is no silicon channel, gate metal or fixed charge, and the layer was put at the interface by hand. The potentials have no explicit long-range electrostatics. PET-MAD's energies favour large dipoles more than r²SCAN's do, so it probably exaggerates differences between layers. The slab's free faces can set its gap. The melt's height is fixed by an assumed volume for each oxide, which the added thickness mostly repeats.", "note": "This is one small glass. Its step scatters from glass to glass by 0.6 to 1.2 V, depending on the layer, so only the mean of many is a prediction. A state's shares are as the DFT code divides it among the atoms, and another division would give other shares.", "zero_of_the_shifts": "The blank only adds HfO₂ to HfO₂, which should shift nothing, yet its vacuum step lies 0.26 ± 0.05 V from that of the stack with no layer, for an unknown cause. So the zero of these shifts is unsure by about that much, and those from the blank were mostly more negative than the measured ones.", "threshold_shift_of_all_cells_V": {"mean": -1.067, "standard_error": 0.08, "cells": 127, "mean_from_the_stack_with_no_layer": -0.805}, "r2SCAN": {"vacuum_step_hafnia_less_silica_eV": -1.323, "slab_gap_eV": 3.617, "highest_filled_state_shares": {"Si": 0.0, "O": 0.93, "Hf": 0.03, "In": 0.02, "Sr": 0.01}, "lowest_empty_state_shares": {"Si": 0.04, "O": 0.56, "Hf": 0.08, "In": 0.26, "Sr": 0.06}, "threshold_shift_V": -0.455, "largest_force_left_eV_per_angstrom": 0.063, "dopants": {"In": {"effective_coordination_number": 4.93, "oxygen_bond_angstrom": 2.155, "share_of_its_oxygens_on_Si": 0.45, "share_of_its_oxygens_on_Hf": 0.64}, "Sr": {"effective_coordination_number": 5.3, "oxygen_bond_angstrom": 2.493, "share_of_its_oxygens_on_Si": 0.46, "share_of_its_oxygens_on_Hf": 0.61}}, "Si_O_Si_bridges": 42, "oxygens_on_one_Si": 12, "O_O_bonds": 0}, "structure_from_the_learned_potentials": {"cell_angstrom": [10.5, 10.5, 29.0], "elements": "Si O O Si O O O O O O O O O O Si O O O O Si O Si O Si O O O Si O O Si O Si Si O O O O O Si O O Si Si Si Si Si O O O O O O Si Si O O O Si Si Si Si O O O O O O Si Si O O O O O Hf O O Hf Hf O O O Hf Hf O Hf O Hf O O Hf O O O O O O O O O O Hf Hf O Hf O Hf Hf Hf O O Hf O O O O O O O O Hf O O O O O O Hf O O Hf O Hf Hf O Hf O Hf Hf Hf O O O In Sr O O Sr O O Sr O O In O Sr Sr Sr O O", "tags": "01100000110010110111111101010010011001101110101111100110110000110000011012222112121222122211122222122121112111112111221112112121122211112221212211111111111111111", "positions_angstrom": [[5.218, 5.362, 7.984], [1.153, 6.071, 11.749], [7.994, 3.852, 9.314], [4.324, 3.213, 6.095], [1.137, 1.319, 5.911], [6.629, 0.207, 6.113], [0.399, 10.289, 8.065], [4.559, 6.758, 7.425], [1.754, 5.445, 9.198], [5.625, 9.714, 17.928], [2.836, 3.386, 5.453], [2.194, 7.564, 6.641], [0.949, 7.99, 9.784], [7.838, 1.337, 8.23], [1.583, 3.802, 9.113], [9.75, 5.935, 9.987], [4.456, 1.588, 6.224], [9.306, 9.261, 10.049], [4.905, 7.102, 11.475], [9.942, 1.506, 11.752], [5.501, 5.506, 9.533], [4.125, 10.067, 9.363], [2.943, 0.61, 9.728], [5.328, 2.641, 11.752], [0.028, 6.51, 5.492], [9.211, 0.122, 12.335], [10.154, 7.907, 7.646], [0.858, 6.428, 10.182], [5.563, 3.87, 5.219], [4.366, 4.037, 7.518], [2.56, 1.672, 10.88], [4.326, 9.26, 6.272], [7.028, 4.199, 5.921], [9.363, 4.648, 9.02], [9.343, 8.098, 12.695], [3.38, 8.829, 8.637], [7.637, 2.713, 6.129], [4.848, 9.616, 10.715], [5.385, 8.963, 13.281], [1.472, 2.885, 6.189], [2.314, 4.135, 13.332], [7.192, 8.82, 11.401], [5.59, 8.596, 11.743], [0.607, 7.782, 6.323], [1.525, 5.531, 13.291], [0.201, 0.11, 6.444], [8.76, 9.184, 11.623], [4.784, 4.176, 11.583], [2.468, 3.158, 10.264], [6.099, 2.22, 13.081], [7.432, 8.627, 16.013], [1.792, 2.91, 7.781], [9.182, 0.542, 6.132], [5.523, 5.588, 11.162], [7.708, 2.239, 9.611], [9.522, 5.233, 7.542], [6.274, 2.218, 10.408], [3.876, 1.736, 11.864], [10.381, 8.952, 8.878], [7.81, 1.194, 6.629], [5.103, 0.162, 6.665], [3.623, 8.076, 7.211], [0.007, 3.575, 9.402], [8.971, 1.737, 10.476], [5.194, 0.178, 8.273], [0.514, 9.245, 5.608], [6.644, 5.122, 7.216], [0.252, 3.848, 5.716], [9.777, 5.136, 5.955], [6.984, 9.951, 16.876], [0.092, 5.145, 14.036], [8.309, 4.967, 5.233], [7.894, 3.666, 16.153], [5.453, 8.504, 21.956], [5.454, 5.785, 21.772], [1.956, 7.04, 23.354], [1.956, 5.786, 21.772], [10.459, 6.856, 16.161], [8.917, 6.008, 19.774], [5.451, 1.784, 23.345], [7.178, 10.028, 20.216], [3.701, 0.491, 23.71], [1.354, 1.874, 18.13], [7.202, 9.622, 22.242], [0.204, 4.377, 22.26], [1.95, 3.259, 21.963], [2.122, 0.631, 19.562], [7.2, 2.931, 23.78], [8.95, 1.784, 23.348], [8.953, 3.262, 21.967], [9.157, 2.484, 18.833], [2.044, 6.078, 19.559], [7.317, 4.477, 20.105], [7.202, 8.186, 23.776], [1.946, 0.536, 21.759], [8.957, 5.79, 21.778], [8.95, 0.537, 21.759], [1.955, 8.506, 21.956], [9.083, 5.038, 17.976], [0.201, 2.931, 23.781], [5.451, 0.533, 21.758], [8.334, 10.272, 17.81], [3.703, 4.374, 22.252], [0.31, 3.588, 18.258], [4.026, 7.091, 19.391], [5.549, 5.742, 19.651], [3.705, 8.188, 23.775], [3.786, 8.539, 18.067], [9.391, 5.192, 15.822], [1.959, 7.828, 15.735], [5.706, 4.606, 17.985], [3.726, 4.728, 20.167], [5.454, 7.038, 23.355], [6.524, 0.623, 15.887], [3.706, 9.745, 20.054], [2.294, 10.021, 17.887], [7.2, 0.49, 23.715], [3.706, 5.743, 23.727], [6.697, 1.823, 18.884], [1.94, 4.778, 18.118], [0.261, 3.752, 16.253], [3.704, 9.622, 22.238], [0.13, 7.033, 19.759], [8.142, 6.286, 14.677], [7.204, 5.743, 23.732], [0.221, 4.501, 20.129], [8.954, 8.509, 21.964], [0.089, 10.342, 19.884], [8.714, 0.69, 19.576], [5.454, 3.258, 21.96], [0.211, 5.743, 23.735], [1.95, 1.784, 23.347], [1.987, 7.505, 17.881], [7.438, 3.551, 18.087], [5.425, 0.5, 19.643], [6.834, 5.606, 12.016], [0.205, 9.624, 22.24], [0.198, 0.489, 23.715], [8.956, 7.041, 23.36], [1.524, 0.503, 16.104], [7.203, 4.376, 22.257], [3.816, 1.72, 19.372], [3.701, 2.932, 23.776], [0.208, 8.187, 23.774], [9.194, 8.165, 14.838], [8.092, 1.827, 14.492], [9.818, 2.729, 12.793], [1.075, 1.271, 11.481], [5.793, 7.049, 14.672], [2.216, 6.738, 14.11], [2.765, 1.949, 15.508], [10.226, 8.589, 18.049], [0.023, 1.281, 15.078], [2.679, 9.654, 15.177], [1.01, 2.942, 14.363], [7.228, 6.969, 19.418], [4.555, 0.557, 14.228], [8.989, 5.55, 12.336], [3.666, 3.266, 17.518], [4.026, 7.674, 16.317], [0.306, 9.233, 15.78]]}, "structure_after_r2SCAN": {"cell_angstrom": [10.5, 10.5, 29.0], "elements": "Si O O Si O O O O O O O O O O Si O O O O Si O Si O Si O O O Si O O Si O Si Si O O O O O Si O O Si Si Si Si Si O O O O O O Si Si O O O Si Si Si Si O O O O O O Si Si O O O O O Hf O O Hf Hf O O O Hf Hf O Hf O Hf O O Hf O O O O O O O O O O Hf Hf O Hf O Hf Hf Hf O O Hf O O O O O O O O Hf O O O O O O Hf O O Hf O Hf Hf O Hf O Hf Hf Hf O O O In Sr O O Sr O O Sr O O In O Sr Sr Sr O O", "tags": "01100000110010110111111101010010011001101110101111100110110000110000011012222112121222122211122222122121112111112111221112112121122211112221212211111111111111111", "positions_angstrom": [[5.218, 5.362, 7.984], [1.214, 6.046, 11.639], [8.015, 3.86, 9.363], [4.324, 3.213, 6.095], [1.137, 1.319, 5.911], [6.629, 0.207, 6.113], [0.399, 10.289, 8.065], [4.559, 6.758, 7.425], [1.738, 5.467, 9.103], [5.813, 9.534, 17.741], [2.836, 3.386, 5.453], [2.194, 7.564, 6.641], [0.956, 8.016, 9.774], [7.838, 1.337, 8.23], [1.585, 3.822, 9.091], [9.749, 5.962, 9.958], [4.456, 1.588, 6.224], [9.271, 9.253, 9.988], [4.851, 7.123, 11.297], [9.965, 1.46, 11.691], [5.569, 5.468, 9.519], [4.116, 10.079, 9.351], [2.944, 0.644, 9.672], [5.353, 2.637, 11.715], [0.028, 6.51, 5.492], [9.225, 0.073, 12.267], [10.154, 7.907, 7.646], [0.862, 6.443, 10.115], [5.563, 3.87, 5.219], [4.366, 4.037, 7.518], [2.58, 1.694, 10.837], [4.326, 9.26, 6.272], [7.028, 4.199, 5.921], [9.372, 4.657, 9.016], [9.346, 8.015, 12.556], [3.38, 8.829, 8.637], [7.637, 2.713, 6.129], [4.818, 9.661, 10.726], [5.436, 8.844, 13.218], [1.472, 2.885, 6.189], [2.373, 4.041, 13.107], [7.174, 8.822, 11.298], [5.584, 8.568, 11.662], [0.607, 7.782, 6.323], [1.606, 5.448, 13.131], [0.201, 0.11, 6.444], [8.744, 9.139, 11.552], [4.839, 4.181, 11.557], [2.475, 3.188, 10.242], [6.149, 2.215, 13.025], [7.564, 8.52, 15.788], [1.792, 2.91, 7.781], [9.182, 0.542, 6.132], [5.519, 5.618, 11.14], [7.721, 2.232, 9.6], [9.522, 5.233, 7.542], [6.284, 2.214, 10.372], [3.905, 1.746, 11.807], [10.381, 8.952, 8.878], [7.81, 1.194, 6.629], [5.103, 0.162, 6.665], [3.623, 8.076, 7.211], [0.017, 3.592, 9.414], [8.995, 1.7, 10.422], [5.194, 0.178, 8.273], [0.514, 9.245, 5.608], [6.644, 5.122, 7.216], [0.252, 3.848, 5.716], [9.777, 5.136, 5.955], [7.136, 9.814, 16.687], [0.179, 5.087, 13.859], [8.309, 4.967, 5.233], [8.072, 3.514, 15.964], [5.662, 8.34, 21.733], [5.664, 5.622, 21.549], [2.166, 6.876, 23.13], [2.165, 5.622, 21.549], [10.621, 6.726, 16.011], [9.116, 5.838, 19.56], [5.66, 1.62, 23.122], [7.386, 9.858, 19.997], [3.911, 0.328, 23.487], [1.54, 1.712, 17.921], [7.412, 9.458, 22.019], [0.413, 4.213, 22.036], [2.16, 3.096, 21.74], [2.322, 0.458, 19.331], [7.409, 2.768, 23.556], [9.159, 1.621, 23.125], [9.162, 3.099, 21.744], [9.36, 2.32, 18.61], [2.243, 5.903, 19.343], [7.517, 4.312, 19.891], [7.411, 8.022, 23.553], [2.156, 0.372, 21.536], [9.166, 5.627, 21.555], [9.159, 0.374, 21.536], [2.164, 8.343, 21.732], [9.28, 4.861, 17.776], [0.41, 2.767, 23.558], [5.661, 0.37, 21.535], [8.505, 10.134, 17.591], [3.912, 4.21, 22.029], [0.509, 3.43, 18.036], [4.235, 6.914, 19.175], [5.752, 5.578, 19.432], [3.914, 8.024, 23.551], [3.965, 8.38, 17.885], [9.549, 5.061, 15.653], [2.115, 7.712, 15.566], [5.907, 4.448, 17.773], [3.938, 4.548, 19.942], [5.663, 6.874, 23.132], [6.626, 0.516, 15.76], [3.901, 9.573, 19.834], [2.495, 9.864, 17.652], [7.409, 0.326, 23.492], [3.916, 5.579, 23.504], [6.897, 1.66, 18.7], [2.147, 4.612, 17.895], [0.434, 3.614, 16.038], [3.913, 9.459, 22.015], [0.322, 6.86, 19.566], [8.283, 6.154, 14.554], [7.413, 5.579, 23.509], [0.44, 4.327, 19.908], [9.163, 8.345, 21.741], [0.285, 10.181, 19.66], [8.908, 0.538, 19.362], [5.663, 3.095, 21.737], [0.42, 5.58, 23.512], [2.159, 1.62, 23.123], [2.166, 7.354, 17.725], [7.635, 3.382, 17.894], [5.628, 0.326, 19.433], [6.76, 5.752, 12.109], [0.414, 9.461, 22.017], [0.408, 0.326, 23.492], [9.165, 6.878, 23.137], [1.662, 0.366, 15.892], [7.412, 4.213, 22.034], [4.015, 1.537, 19.149], [3.91, 2.768, 23.553], [0.417, 8.024, 23.551], [9.336, 8.03, 14.686], [8.197, 1.674, 14.363], [9.824, 2.699, 12.706], [1.103, 1.254, 11.44], [5.944, 6.879, 14.488], [2.356, 6.608, 13.96], [2.895, 1.83, 15.304], [10.387, 8.429, 17.88], [0.176, 1.128, 14.832], [2.797, 9.534, 14.948], [1.152, 2.815, 14.183], [7.439, 6.8, 19.186], [4.669, 0.448, 14.095], [8.95, 5.312, 12.242], [3.881, 3.101, 17.318], [4.168, 7.559, 16.115], [0.442, 9.107, 15.628]]}, "run_times": ["melt and quench of 2 cells with the learned potential PET-MAD, 64 runs (161 atoms): 3,834 to 8,552 s each on 4 vCPUs (AMD EPYC).", "r²SCAN relaxation, 128 runs (161 atoms): 103 to 1,333 s each on 16 vCPUs (AMD EPYC, Intel Xeon).", "HSE06 single point, 4 runs (161 atoms): 414 to 574 s each on 16 vCPUs (AMD EPYC)."]}